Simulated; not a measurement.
{"formula": "HoCrO4", "space_group": "I4_1/a", "property": "magnetic ordering temperature, exchange couplings and magnons", "method": {"name": "r²SCAN+U (U = 1 eV on Cr) fit to collinear orders' energies, with a classical Monte Carlo", "program": "Our DFT code and UppASD 6.0.2", "known_error": "On oxides and fluorides with a U it was mostly too low, and came within a quarter of the measured ordering temperature for 7 of 9 in our first test but only 1 of 11 in a second, where it gave 0.1 to 2 times the measured one, and it was far too high for a ferromagnetic iodide."}, "notes": ["These values belong to the calculated collinear order, which may well not be the real one, and another order would have others.", "The couplings are from the energies of collinear orders, with the relaxed crystal held. 12 runs were made, in cells of up to 24 atoms. The k-meshes have 60 to 128 points.", "The magnons are from linear spin-wave theory without anisotropy.", "The Curie–Weiss temperature is much rougher than an ordering temperature, and can have the wrong sign where couplings compete.", "A coupling's neighbours are the number of such pairs that an atom of its first site has, on average.", "With the same couplings, quantum spins S would have mean-field and Curie–Weiss temperatures (S + 1)/S times as large as these classical ones.", "With a U the couplings and magnons may still be too strong. Classical spins order too low, which can hide that in the temperature.", "The remaining notes are on the crystal's structure and ground state.", "A real form can lie above another if it is made at high pressure or temperature. DFT can also misrank two forms, as r²SCAN puts rutile above anatase, and hcp Co above bcc.", "Ho is calculated as trivalent, with its 4f electrons held in the core, so their moment and levels are left out. Its PAW file is pslibrary's, regenerated with an added f projector that was set by agreement with VASP.", "r²SCAN+U can choose the wrong magnetic order, or give one to a crystal that really has none."], "caution": "The crystal's structure or ground state is in some doubt; see the notes after the results.", "structure": {"origin_choice": 2, "cell": {"a": 4.979, "c": 11.162}, "sites": [["Ho", "4a", 0, 0.25, 0.125], ["Cr", "4b", 0, 0.25, 0.625], ["O", "16f", 0.1444, -0.0079, 0.7028]], "relaxed_in": "r²SCAN+U (U = 1 eV on Cr)", "starting_structure": "a measured one from the Crystallography Open Database"}, "values": {"neel_temperature_without_4f_moments_K": 6.9, "mean_field_temperature_without_4f_moments_K": 9.5, "curie_weiss_temperature_without_4f_moments_K": 5.4, "model_keeps_the_order": true, "magnon_bandwidth_meV": 10, "fastest_magnon_speed_km_per_s": 1.0, "slowest_magnon_speed_km_per_s": 0.81, "mean_spins_with_what_they_induce_μB": {"Cr": 1.0}, "chief_couplings": [{"pair": "Cr–Cr", "distance_Å": 3.74, "neighbours": 4, "spins": "opposed", "J_meV": -0.16}, {"pair": "Cr–Cr", "distance_Å": 4.98, "neighbours": 4, "spins": "parallel", "J_meV": 0.5}, {"pair": "Cr–Cr", "distance_Å": 6.23, "neighbours": 4, "spins": "opposed", "J_meV": 0.03}, {"pair": "Cr–Cr", "distance_Å": 6.6, "neighbours": 8, "spins": "parallel", "J_meV": 0.07}, {"pair": "Cr–Cr", "distance_Å": 7.04, "neighbours": 4, "spins": "parallel", "J_meV": -0.15}]}, "measured": ["The measured magnetic order is antiferromagnetic, by magnetic susceptibility, at low temperature (quoted by Palacios et al., Journal of Solid State Chemistry, 2022). The calculation holds the 4f electrons of Ho in the core, and so leaves out their moments.", "The measured Néel temperature is 24.8 K, by heat capacity, on a powder (Palacios et al., Journal of Solid State Chemistry, 2022). The calculation holds the 4f electrons of Ho in the core, and so leaves out their moments.", "A real order can be non-collinear, or repeat over a longer distance than any of the few arrangements that are calculated."], "ground_state": {"method": "r²SCAN+U", "program": "our DFT code", "energy_above_hull_meV_per_atom": 10, "magnetic_order_without_4f_moments": "antiferromagnetic", "kind_of_order_is_decided_in_this_method": false}, "notes_on_the_results": {"notes": ["They are fitted to E = −Σ J e·e over pairs of unit vectors, so a positive J favours parallel spins. There are 5 couplings, out to 7.0 Å, which take in those of longer bonds. The fit has no separate term for one bond within that reach, at 6.23 Å, so its coupling is either missing or taken in by others. The fit misses the energies by 0.02 meV per spin, where those energies span 2.5 meV per spin. The 4f spins of Ho are left out, since those electrons are held in the core. So these results are for the other spins alone. In the real crystal the 4f spins couple to those, which can change the order, its temperature and its magnons, most where the other spins' own couplings are weak.", "All of one atom's couplings add up to: Cr +2.46 meV. In such a sum each counts as positive where it favours this order. In the model, parallel spins lie 0.53 meV per spin above this order, with the structure held.", "In the model this order is stable against every small turn, so no spiral, canting or other order lies lower.", "The remaining notes are on the crystal's structure and ground state.", "The crystal lies 10 meV per atom above another structure of this formula, a measured one (COD 1008139) in space group I4_1/amd.", "The magnetic order is undecided, since the lowest states are too close to rank with confidence.", "The gap depends on the order: in r²SCAN+U and on the same k-points, another state, with a net moment of 1.0 μB per formula unit, has a gap that is 0.29 eV narrower.", "In our tests on oxides of tetravalent or pentavalent Cr, so narrow a gap in r²SCAN with a U was typically a quarter of HSE06's. So it may be several times too narrow, though the only one that we could set against measurement was too wide."]}, "run_times": {"this_property": ["Our DFT code, r²SCAN+U single point, 4 runs (spin-polarised): from 16 s (12 atoms, 128 k-points) to 47 s (24 atoms, 64 k-points) on 4 vCPUs (AMD EPYC), summing to 1.9 min.", "Our DFT code, r²SCAN+U single point, 8 runs (24 atoms, spin-polarised): from 12 s (60 k-points) to 32 s (80 k-points) on 16 vCPUs (AMD EPYC), summing to 2.6 min.", "UppASD, classical Heisenberg Monte Carlo temperature scan with the model's ground state and spin waves (2 spins and 24 couplings per cell, supercells of some thousands of spins): 17 s on 16 vCPUs (Intel Xeon).", "Together these used 54 vCPU-minutes."]}}